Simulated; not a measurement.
{"material": "amorphous SiO₂/largely crystalline HfO₂ with an oxide layer of 50% Hg and 50% Yb", "family": "dipole layers between amorphous silica and largely crystalline hafnia", "design": {"dopant": "Yb", "codopant": "Hg", "share": 50}, "added_cations_1e14_per_cm2": {"Hg": 3.63, "Yb": 3.63}, "method": "Learned potentials made this structure. NEP89 quenched the two films, and PET-MAD relaxed them, and then, with every mass set to 25 u, melted the middle of the stack at 5000 K, held it at 3200 K for 4.5 ps, cooled it to 1400 K in 9 ps and then to 100 K, and relaxed it. r²SCAN in VASP at 420 eV (PAW, Γ point, dipole correction) then relaxed it for up to 12 steps, towards 0.12 eV/Å. Atoms tagged 0 stayed where the potentials put them, and those tagged 2 moved as one body. A threshold shift is the vacuum step of a blank, which is the same stack with a layer of HfO₂, less this stack's. The learned potential is poor for open 4f shells, so it melted Lu in place of Yb, and only the DFT relaxation tells the two apart. There Yb is trivalent, with its 4f electrons held in the core, so their levels are left out of the gap. Our DFT code has no PAW file of Eu, Gd or Yb with 4f in the core, so VASP calculated these cells. The undoped ones are our DFT code's.", "check_against_measurements": "This method missed its check: for six elements, differences between mean shifts were 0.32 V off, where 0.25 was allowed and predicting no change gives 0.44. That supports a large change's direction, and not its size. The other quantities are unchecked. No measured shift was compared for Hg. No measured shift was compared for Yb.", "limits": "There is no silicon channel, gate metal or fixed charge, and the layer was put at the interface by hand. The potentials have no explicit long-range electrostatics. PET-MAD's energies favour large dipoles more than r²SCAN's do, so it probably exaggerates differences between layers. The slab's free faces can set its gap. The melt's height is fixed by an assumed volume for each oxide, which the added thickness mostly repeats.", "note": "This is one small glass. Its step scatters from glass to glass by 0.6 to 1.2 V, depending on the layer, so only the mean of many is a prediction. A state's shares are of its weight inside VASP's PAW spheres, and another division would give other shares.", "zero_of_the_shifts": "The blank only adds HfO₂ to HfO₂, which should shift nothing, yet its vacuum step lies 0.26 ± 0.05 V from that of the stack with no layer, for an unknown cause. So the zero of these shifts is unsure by about that much, and those from the blank were mostly more negative than the measured ones.", "r2SCAN": {"vacuum_step_hafnia_less_silica_eV": -0.413, "slab_gap_eV": 0.913, "highest_filled_state_shares": {"O": 0.94, "Si": 0.0, "Hf": 0.06, "Hg": 0.0, "Yb": 0.0}, "lowest_empty_state_shares": {"O": 0.52, "Si": 0.0, "Hf": 0.06, "Hg": 0.41, "Yb": 0.01}, "threshold_shift_V": -1.289, "largest_force_left_eV_per_angstrom": 1.514, "dopants": {"Hg": {"effective_coordination_number": 3.3, "oxygen_bond_angstrom": 2.246, "share_of_its_oxygens_on_Si": 0.27, "share_of_its_oxygens_on_Hf": 0.82}, "Yb": {"effective_coordination_number": 4.61, "oxygen_bond_angstrom": 2.173, "share_of_its_oxygens_on_Si": 0.61, "share_of_its_oxygens_on_Hf": 0.61}}, "Si_O_Si_bridges": 40, "oxygens_on_one_Si": 15, "O_O_bonds": 0}, "structure_from_the_learned_potentials": {"cell_angstrom": [10.5, 10.5, 29.0], "elements": "O O O O O Si Si Si Si O Si Si O O O O O O O O Si Si O O Si Si O O O O Si O O Si Si O O Si O O Si Si Si Si O Si O O O O O O Si Si O O O Si O O O O O Si O O O O O Si O O Hf O Hf Hf Hf Hf O O O O O O O O O O O Hf O O O O O O O O O O O O O O Hf Hf Hf O O O O O Hf Hf Hf O O O O O Hf Hf Hf Hf Hf Hf O Hf O Hf Hf O O O O O Hf Hf O O Hf O O O O O Hg O Yb Yb O Hg Yb Hg O O Yb Hg O O O O", "tags": "011010011110010011100101011000111100001111111011100001110000000000111001221111211121211221222121121212211212212121211212122122221122111121222112111111111111111111", "positions_angstrom": [[1.5, 6.109, 8.714], [8.507, 1.173, 12.494], [7.638, 5.047, 17.553], [9.453, 1.032, 5.387], [4.254, 9.887, 11.112], [4.208, 8.184, 6.392], [9.647, 2.476, 6.182], [6.878, 6.853, 11.476], [10.225, 8.896, 11.311], [2.352, 1.118, 12.526], [7.886, 5.05, 9.522], [3.072, 6.487, 8.581], [7.533, 4.379, 8.084], [6.168, 8.253, 11.806], [8.498, 3.562, 5.769], [2.8, 2.696, 7.706], [2.106, 1.519, 9.92], [0.33, 2.514, 11.71], [3.078, 4.956, 12.273], [9.347, 2.106, 7.745], [7.524, 4.675, 6.497], [6.417, 3.991, 12.022], [7.769, 8.031, 7.826], [7.515, 3.992, 13.165], [6.704, 9.218, 7.856], [0.01, 6.642, 9.035], [0.415, 4.986, 16.545], [3.265, 4.152, 5.622], [8.193, 6.123, 6.113], [9.105, 8.671, 5.586], [1.272, 1.296, 11.304], [1.595, 10.042, 19.962], [9.066, 0.872, 9.874], [8.146, 0.404, 11.141], [9.963, 10.041, 5.899], [0.976, 9.902, 5.379], [5.645, 8.907, 6.671], [2.952, 1.328, 8.571], [0.679, 10.23, 11.258], [8.66, 9.331, 11.209], [1.044, 5.074, 14.987], [3.904, 6.133, 11.674], [4.759, 8.882, 12.29], [5.06, 0.466, 14.759], [9.486, 5.448, 9.482], [2.338, 2.895, 6.15], [6.574, 0.594, 10.719], [3.684, 6.521, 10.101], [5.644, 5.701, 11.879], [3.351, 7.867, 7.746], [0.69, 3.065, 6.018], [9.98, 10.101, 7.521], [4.397, 5.188, 6.26], [5.283, 10.428, 9.98], [5.852, 9.128, 9.21], [6.563, 1.028, 14.573], [5.934, 4.643, 6.057], [2.359, 10.478, 5.994], [3.961, 5.355, 7.829], [3.424, 9.337, 5.572], [2.252, 0.192, 7.626], [2.692, 1.472, 5.4], [4.458, 0.77, 8.835], [8.807, 7.499, 6.719], [10.143, 7.243, 7.582], [4.354, 6.725, 5.645], [0.063, 7.815, 10.154], [7.321, 3.988, 10.617], [5.134, 3.094, 12.179], [9.003, 0.622, 8.302], [7.481, 0.161, 7.873], [3.772, 7.596, 12.448], [3.977, 4.826, 23.192], [5.127, 3.075, 23.617], [2.957, 7.508, 16.352], [2.006, 1.424, 19.156], [9.158, 7.313, 14.001], [7.739, 8.391, 19.452], [10.377, 3.085, 23.621], [9.047, 10.098, 19.101], [9.912, 5.351, 18.812], [1.414, 3.182, 19.972], [2.685, 3.083, 23.568], [3.973, 1.647, 14.736], [5.447, 4.826, 21.803], [7.82, 6.625, 15.458], [6.578, 8.6, 17.866], [5.446, 8.328, 21.8], [10.373, 10.084, 23.616], [5.274, 10.235, 18.222], [7.932, 10.082, 23.566], [7.974, 8.332, 21.609], [5.448, 1.33, 21.798], [10.097, 7.766, 15.766], [2.682, 10.08, 23.563], [6.516, 10.088, 19.968], [9.167, 7.759, 18.191], [2.726, 1.335, 21.608], [9.11, 2.817, 18.875], [2.724, 8.334, 21.604], [8.511, 10.081, 16.34], [5.124, 10.079, 23.613], [5.122, 6.577, 23.615], [2.131, 3.086, 17.622], [9.262, 6.2, 16.95], [1.312, 10.085, 22.09], [8.564, 0.382, 14.503], [7.975, 4.831, 21.611], [10.373, 6.581, 23.617], [7.981, 8.974, 14.029], [7.93, 6.585, 23.566], [4.862, 9.742, 13.642], [6.566, 3.079, 22.091], [7.948, 1.367, 19.41], [1.316, 3.085, 22.092], [1.438, 3.585, 14.446], [7.126, 6.514, 19.95], [7.977, 1.334, 21.61], [6.816, 3.092, 20.007], [7.934, 3.082, 23.568], [1.378, 4.867, 18.672], [3.975, 8.328, 23.189], [9.225, 8.332, 23.194], [2.331, 8.221, 19.398], [6.562, 6.578, 22.092], [9.228, 4.831, 23.195], [2.681, 6.584, 23.559], [3.98, 1.328, 23.192], [1.461, 6.515, 20.021], [8.11, 4.585, 19.461], [6.563, 10.08, 22.091], [0.196, 8.334, 21.804], [2.769, 6.061, 17.879], [3.935, 8.668, 18.374], [0.051, 0.361, 14.542], [0.747, 0.68, 17.716], [9.229, 1.334, 23.195], [10.113, 9.461, 17.386], [0.198, 1.337, 21.804], [2.726, 4.828, 21.606], [1.31, 6.582, 22.088], [5.132, 10.13, 16.162], [2.536, 9.038, 15.222], [0.196, 4.833, 21.802], [10.194, 5.407, 14.072], [4.912, 7.204, 15.822], [6.863, 2.812, 16.193], [7.128, 6.454, 9.915], [9.538, 3.351, 13.236], [1.562, 9.844, 13.673], [2.217, 6.151, 15.049], [5.659, 5.29, 16.303], [6.673, 8.481, 15.785], [0.195, 2.308, 16.397], [6.684, 1.246, 17.875], [8.902, 2.477, 15.144], [3.207, 2.979, 13.176], [4.117, 3.089, 16.844], [3.855, 1.127, 18.59], [8.176, 6.608, 12.335], [1.346, 8.368, 17.68], [0.11, 8.32, 12.785]]}, "structure_after_r2SCAN": {"cell_angstrom": [10.5, 10.5, 29.0], "elements": "O O O O O Si Si Si Si O Si Si O O O O O O O O Si Si O O Si Si O O O O Si O O Si Si O O Si O O Si Si Si Si O Si O O O O O O Si Si O O O Si O O O O O Si O O O O O Si O O Hf O Hf Hf Hf Hf O O O O O O O O O O O Hf O O O O O O O O O O O O O O Hf Hf Hf O O O O O Hf Hf Hf O O O O O Hf Hf Hf Hf Hf Hf O Hf O Hf Hf O O O O O Hf Hf O O Hf O O O O O Hg O Yb Yb O Hg Yb Hg O O Yb Hg O O O O", "tags": "011010011110010011100101011000111100001111111011100001110000000000111001221111211121211221222121121212211212212121211212122122221122111121222112111111111111111111", "positions_angstrom": [[1.5, 6.109, 8.714], [8.506, 1.051, 12.505], [7.412, 4.387, 17.39], [9.453, 1.032, 5.387], [4.244, 9.78, 11.075], [4.208, 8.184, 6.392], [9.647, 2.476, 6.182], [6.886, 6.739, 11.468], [10.227, 8.791, 11.309], [2.426, 0.962, 12.537], [7.912, 5.01, 9.519], [3.072, 6.487, 8.581], [7.533, 4.379, 8.084], [6.194, 8.146, 11.828], [8.498, 3.562, 5.769], [2.8, 2.696, 7.706], [2.127, 1.458, 9.943], [0.353, 2.338, 11.738], [3.102, 4.835, 12.249], [9.347, 2.106, 7.745], [7.524, 4.675, 6.497], [6.397, 3.893, 11.97], [7.769, 8.031, 7.826], [7.394, 3.839, 13.2], [6.704, 9.218, 7.856], [0.007, 6.605, 9.011], [0.469, 4.681, 16.5], [3.265, 4.152, 5.622], [8.193, 6.123, 6.113], [9.105, 8.671, 5.586], [1.325, 1.149, 11.327], [1.41, 9.52, 19.813], [9.055, 0.817, 9.885], [8.136, 0.308, 11.131], [9.963, 10.041, 5.899], [0.976, 9.902, 5.379], [5.645, 8.907, 6.671], [2.952, 1.328, 8.571], [0.741, 10.079, 11.254], [8.669, 9.249, 11.219], [1.076, 4.8, 14.96], [3.901, 6.041, 11.659], [4.781, 8.791, 12.239], [5.173, 0.297, 14.762], [9.501, 5.405, 9.473], [2.338, 2.895, 6.15], [6.561, 0.518, 10.744], [3.69, 6.498, 10.108], [5.633, 5.602, 11.857], [3.351, 7.867, 7.746], [0.69, 3.065, 6.018], [9.98, 10.101, 7.521], [4.397, 5.188, 6.26], [5.264, 10.398, 9.963], [5.852, 9.101, 9.206], [6.732, 0.72, 14.652], [5.934, 4.643, 6.057], [2.359, 10.478, 5.994], [3.961, 5.355, 7.829], [3.424, 9.337, 5.572], [2.252, 0.192, 7.626], [2.692, 1.472, 5.4], [4.458, 0.77, 8.835], [8.807, 7.499, 6.719], [10.143, 7.243, 7.582], [4.354, 6.725, 5.645], [0.052, 7.755, 10.137], [7.391, 3.941, 10.635], [5.138, 2.954, 11.989], [9.003, 0.622, 8.302], [7.481, 0.161, 7.873], [3.768, 7.518, 12.46], [3.782, 4.33, 23.047], [4.932, 2.579, 23.472], [2.853, 7.294, 16.29], [1.914, 0.923, 19.179], [9.224, 7.051, 13.948], [7.678, 7.935, 19.335], [10.182, 2.589, 23.476], [8.938, 9.684, 19.052], [9.748, 4.825, 18.597], [1.224, 2.7, 19.796], [2.49, 2.587, 23.422], [4.21, 1.586, 14.749], [5.252, 4.33, 21.658], [7.857, 6.361, 15.423], [6.584, 8.194, 17.679], [5.251, 7.832, 21.655], [10.178, 9.588, 23.471], [5.158, 9.724, 18.127], [7.737, 9.586, 23.421], [7.779, 7.836, 21.464], [5.253, 0.833, 21.653], [10.144, 7.377, 15.747], [2.487, 9.584, 23.418], [6.39, 9.597, 19.815], [9.149, 7.343, 18.131], [2.531, 0.839, 21.463], [8.982, 2.325, 18.952], [2.529, 7.837, 21.459], [8.674, 9.835, 16.277], [4.929, 9.582, 23.468], [4.927, 6.08, 23.47], [2.44, 2.85, 17.613], [9.272, 5.865, 16.831], [1.117, 9.588, 21.945], [8.754, 0.111, 14.445], [7.78, 4.334, 21.466], [10.178, 6.085, 23.472], [8.089, 8.718, 13.996], [7.735, 6.089, 23.421], [4.846, 9.661, 13.588], [6.371, 2.583, 21.946], [7.778, 0.912, 19.362], [1.121, 2.589, 21.947], [1.624, 3.336, 14.466], [7.014, 6.029, 19.696], [7.782, 0.838, 21.465], [6.627, 2.653, 19.861], [7.739, 2.586, 23.423], [1.312, 4.471, 18.592], [3.78, 7.832, 23.044], [9.03, 7.835, 23.049], [2.26, 7.667, 19.305], [6.367, 6.082, 21.947], [9.033, 4.335, 23.05], [2.486, 6.087, 23.414], [3.785, 0.832, 23.047], [1.195, 6.067, 19.878], [8.032, 4.095, 19.423], [6.368, 9.584, 21.946], [0.002, 7.837, 21.659], [2.702, 5.828, 17.921], [3.872, 8.212, 18.236], [0.23, -0.002, 14.356], [0.746, 0.375, 17.578], [9.034, 0.838, 23.05], [10.115, 9.127, 17.449], [0.003, 0.841, 21.659], [2.531, 4.332, 21.461], [1.116, 6.086, 21.943], [5.086, 9.824, 16.069], [2.523, 8.887, 15.263], [0.001, 4.336, 21.657], [10.22, 5.101, 14.04], [4.799, 6.923, 15.805], [7.422, 2.411, 16.271], [7.114, 6.399, 9.898], [9.412, 3.139, 13.094], [1.77, 9.513, 13.506], [2.17, 5.962, 14.957], [5.646, 5.494, 16.905], [6.646, 8.203, 15.592], [0.944, 1.709, 15.914], [6.455, 0.918, 17.788], [9.189, 2.146, 14.958], [3.33, 2.829, 13.1], [4.512, 2.413, 17.295], [3.774, 0.576, 18.649], [8.177, 6.426, 12.323], [1.307, 7.985, 17.597], [0.12, 8.113, 12.746]]}, "run_times": ["melt and quench of 2 cells with the learned potential PET-MAD, 64 runs (162 atoms): 2,066 to 5,110 s each on 4 vCPUs (AMD EPYC, Intel Xeon).", "r²SCAN relaxation in VASP, 114 runs (162 atoms): 1,235 to 19,064 s each on 16 vCPUs (AMD EPYC, Intel Xeon).", "HSE06 single point in VASP, 3 runs (162 atoms): 1,603 to 1,974 s each on 16 vCPUs (AMD EPYC)."]}